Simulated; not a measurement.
{"formula": "Sr3Pd2Sn3", "space_group": "C2/m", "property": "plasma frequency and Fermi velocity", "method": {"name": "r²SCAN", "program": "The DFT code and BoltzTraP2 26.3.1", "known_error": "In our tests on 28 metals, its plasma frequencies missed the measured ones by 13% in the median and were mostly too high, most of all in the magnets Fe and FeSn, at 1.7 and 2.6 times the measured."}, "notes": ["BoltzTraP2 interpolated the bands from 5968 irreducible k-points. The sums over the Fermi surface are at 300 K, without spin–orbit coupling. The plasma frequency is Drude's, unscreened. All electrons are taken to have one mean free path λ, which isn't calculated. Correlations that make electrons heavier are left out."], "values": {"plasma_frequency_eV": 3.5, "rms_fermi_velocity_1e5_m_per_s": 5.02, "resistivity_times_mean_free_path_1e-16_ohm_m2": 22.5, "lowest_plasma_frequency_eV": 2.46, "highest_plasma_frequency_eV": 4.21, "resistivity_times_mean_free_path_along_best_axis_1e-16_ohm_m2": 17.9, "resistivity_times_mean_free_path_along_worst_axis_1e-16_ohm_m2": 37.2}, "structure": {"cell": {"a": 17.484, "b": 4.7, "c": 5.596, "beta": 100.57}, "sites": [["Sr", "2a", 0, 0, 0], ["Sr", "4i", 0.155, 0, 0.573], ["Pd", "4i", 0.2173, 0, 0.0944], ["Sn", "2d", 0, 0.5, 0.5], ["Sn", "4i", 0.3561, 0, 0.9302]], "relaxed_in": "r²SCAN", "starting_structure": "a calculated one from the Alexandria database"}, "ground_state": {"method": "r²SCAN", "program": "dft", "energy_above_hull_meV_per_atom": 65, "magnetic_order": "none"}, "notes_on_the_results": {"notes": ["The plasma frequency is 4.21 eV at 19° from a, 3.61 along b and 2.46 at 19° from the normal to the ab plane, with a root mean square of 3.50. On their own k-mesh, these sums have 0.53 states per eV and atom at the Fermi level.", "The resistivity times λ is 17.9 × 10⁻¹⁶ Ω m² at 4° from [10−1], 19.8 along b and 37.2 at 21° from the normal to the ab plane, with a harmonic mean of 22.5.", "The remaining notes are on the crystal's structure and ground state.", "Another structure of this formula, one from Alexandria in space group Cmcm, lies 21 meV per atom below the crystal."]}, "run_times": {"this_property": ["r²SCAN single point with band energies, 11 runs (8 atoms, 240 k-points): from 9 s (bands at 112 k-points) to 62 s (bands at 1,990 k-points) on 16 vCPUs, summing to 4.0 min.", "BoltzTraP2, band interpolation and Boltzmann transport, 4 runs (8 atoms, 5 bands): from 3 s (112 irreducible k-points) to 17 s (1,990 irreducible k-points) on 4 vCPUs (Intel Xeon), summing to 30 s.", "BoltzTraP2, band interpolation and Boltzmann transport (8 atoms, 5 bands, 5,968 irreducible k-points): 92 s on 32 vCPUs (Intel Xeon).", "Together these used 1.9 vCPU-hours."]}}